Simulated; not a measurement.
{"formula": "K2PbCl4", "space_group": "Pbam", "property": "band gap", "method": {"name": "HSE06, without phonons or spin–orbit coupling, but for the values that name the coupling", "program": "dft", "known_error": "In our tests on ten halides of Tl or Pb, HSE06 without spin–orbit coupling missed the measured gap by 0.3 eV on average, either way."}, "notes": ["The change that spin–orbit coupling makes to the gap is from HSE06 made self-consistent with it.", "If this is a halide perovskite, its gap with the coupling is far too narrow: in our tests by 0.5 eV with germanium, and in static cubic cells by 1.1 to 2.1 with tin and 1.5 with lead.", "Coordinates of k are in the reciprocal axes of the conventional cell."], "structure": {"cell": {"a": 7.739, "b": 12.482, "c": 4.423}, "sites": [["K", "4g", 0.0838, 0.3157, 0], ["Pb", "2b", 0, 0, 0.5], ["Cl", "4g", 0.2361, 0.0486, 0], ["Cl", "4h", 0.14, 0.7892, 0.5]], "relaxed_in": "r²SCAN+rVV10", "starting_structure": "a calculated one from the Alexandria database"}, "values": {"band_gap_eV": 4.25, "gap_type": "indirect", "valence_top_at": "zone-boundary point k = (0, 0, 0.5)", "conduction_bottom_at": "zone-boundary point k = (0.5, 0.5, 0)", "least_direct_gap_eV": 4.72, "least_direct_gap_at": "zone-boundary point k = (0.5, 0.5, 0)", "band_gap_with_spin_orbit_eV": 3.77, "least_direct_gap_with_spin_orbit_eV": 4.15}, "ground_state": {"method": "r²SCAN+rVV10", "program": "dft", "energy_above_hull_meV_per_atom": 14, "band_gap_eV": 3.65, "band_gap_with_spin_orbit_eV": 3.19, "magnetic_order": "none"}, "run_times": {"this_property": ["HSE06 single point with band energies, 2 runs (14 atoms, 18 k-points): 9 s (bands at 2 k-points) and 14 s (bands at 6 k-points) on 16 vCPUs (AMD EPYC).", "HSE06+SOC single point with band energies (14 atoms, 18 k-points, bands at 2 k-points): 66 s on 32 vCPUs (Intel Xeon).", "Together these used 41 vCPU-minutes."]}}